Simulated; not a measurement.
{"formula": "ScMgAl4", "space_group": "F-43m", "property": "Bader charges", "method": {"name": "r²SCAN, with Bader's analysis of the density", "program": "our DFT code", "known_error": "In our tests on over 100 crystals, our DFT code's and VASP's mean charges of an element differed by 0.01 e in the median, and by about 0.3 e at most, in perchlorates, where our DFT code's match a calculation with all the electrons."}, "notes": ["A Bader charge is not an oxidation state: in a salt it's usually smaller, and in an alloy it also counts how the atoms share the space.", "Our own script averages the atoms' charges, and gives any maximum of the density on a bond between two like atoms of a non-metal or metalloid to those atoms.", "Electrons between the atoms, as in an electride, count as an atom's unless the density has a maximum there."], "values": {"mean_charges_e": {"Sc": 1.39, "Mg": 1.55, "Al": -0.74}, "mean_basin_volumes_Å3": {"Sc": 13.1, "Mg": 6.8, "Al": 22.3}}, "structure": {"cell": {"a": 7.584}, "sites": [["Sc", "4a", 0, 0, 0], ["Mg", "4c", 0.25, 0.25, 0.25], ["Al", "16e", 0.6252, 0.6252, 0.6252]], "relaxed_in": "r²SCAN", "starting_structure": "a calculated one from the Alexandria database"}, "ground_state": {"method": "r²SCAN", "program": "our DFT code", "energy_above_hull_meV_per_atom": 82, "magnetic_order": "none"}, "run_times": {"this_property": ["Our DFT code, r²SCAN single point with Bader charges (6 atoms, 9×9×9 k-mesh): 8 s on 4 vCPUs (AMD EPYC)."]}}